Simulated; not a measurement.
{"material": "amorphous Si₀.₈Mg₀.₂O₁.₈ on GaN", "family": "amorphous insulators on GaN and silicon carbide", "design": {"channel": "GaN", "host": "Si", "guest": "Mg", "share": 0.2, "nitrogen": 0}, "what": "one cell of amorphous Si₀.₈Mg₀.₂O₁.₈", "formula": "Mg8O72Si32", "method": "Quenched from the melt with the learned potential PET-MAD, which also gave the vibrations, and relaxed with its cell in r²SCAN (our DFT code). The gap with vibrations is from one snapshot, so its difference from the gap at rest is noisy. A gap is at Γ. It passes over one filled level for every 20 anions, and up to as many empty ones that are spread over fewer than ten atoms. The optical permittivity is from r²SCAN in VASP.", "check_against_measurements": {"summary": "Barriers for holes were compared with 18 photoemission values from three groups, mostly of simple oxides on GaN. A change of insulator within one group's values was 0.63 eV off, against 1.03 eV for predicting no change, but among the metal oxides alone it was hardly better than predicting no change. Barriers for electrons failed the same check (1.6 eV off, no better than no change), and oxynitrides, the interface's own dipole and the other properties are unchecked.", "properties": {"barrier for holes": {"bar": "missed, with an error in a change of 0.63 eV, where 0.5 was allowed and predicting no change gives 1.03", "least_change_taken_as_resolved": "0.65 eV"}}, "failed": {"barrier for electrons": "an error in a change of 1.63 eV, against a bar of 0.50 and 1.60 for predicting no change"}}, "known_limit": "Against 12 measured cases on GaN and SiC, ten of this method's conduction edges were within about 0.8 eV, as often high as low. MgO's was about 3 eV too low, and that of an oxide of Al and Ti 1.5 eV too high. So a change in the barrier for electrons between insulators was no better than predicting none.", "caveats": ["By our own rule, a cell is partly crystallised if its cations' strongest Bragg peak is over half a perfect crystal's. Glassy ones have 0.15 to 0.4 of it, and some lie between.", "The hybrid's gaps of these glasses can miss those of real films by about 2 eV either way. Silica's is 9.9 eV against a measured 8.9 (Afanas'ev and Stesmans, 2000), and MgO's barriers on GaN are 2.3 eV for holes and 0.1 for electrons, against a measured 1.2 and 2.8 (Supardan and colleagues, 2019)."], "quench_ps": 13.8, "partly_crystallised": false, "density_g_cm3": 2.156, "optical_permittivity_zz": 2.106, "gap_ev": {"r2scan": 4.944, "hse06": 6.016, "dielectric_dependent_pbe0": 9.048, "dielectric_dependent_pbe0_with_vibrations": 8.796}, "cations": {"Mg": {"anions_around": 3.875, "median_bond_angstrom": 1.953}, "Si": {"anions_around": 3.969, "median_bond_angstrom": 1.623}}, "largest_force_left_ev_angstrom": 0.023, "structure_from_learned_potential": {"lattice_angstrom": [[12.004, 0.0, 0.0], [0.0, 12.004, 0.0], [0.0, 0.0, 12.004]], "sites_fractional": [["Si", 0.7593, 0.3461, 0.8208], ["Mg", 0.2368, 0.4756, 0.5574], ["O", 0.5964, 0.8412, 0.0744], ["Si", 0.9388, 0.2156, 0.4495], ["O", 0.0714, 0.2438, 0.4583], ["O", 0.5065, 0.635, 0.5843], ["Si", 0.1115, 0.3728, 0.7931], ["Si", 0.8731, 0.908, 0.2521], ["Si", 0.5698, 0.9752, 0.0648], ["O", 0.1274, 0.0637, 0.992], ["Si", 0.9027, 0.5829, 0.3209], ["O", 0.3099, 0.9376, 0.9851], ["O", 0.3165, 0.9043, 0.3915], ["O", 0.5273, 0.4969, 0.7559], ["O", 0.5206, 0.8773, 0.3284], ["O", 0.3526, 0.7813, 0.2128], ["O", 0.689, 0.0331, 0.0778], ["O", 0.0341, 0.8156, 0.7075], ["O", 0.6115, 0.6757, 0.2065], ["Si", 0.6588, 0.5715, 0.287], ["O", 0.9228, 0.4528, 0.3386], ["O", 0.1776, 0.9, 0.1525], ["O", 0.1883, 0.9964, 0.7205], ["Si", 0.2039, 0.2409, 0.4427], ["O", 0.7848, 0.7241, 0.077], ["Si", 0.2573, 0.5624, 0.8283], ["O", 0.1907, 0.6943, 0.0824], ["O", 0.4097, 0.6995, 0.4035], ["O", 0.9068, 0.247, 0.3225], ["O", 0.1666, 0.5084, 0.3412], ["O", 0.4888, 0.016, 0.1662], ["Si", 0.6854, 0.7778, 0.1529], ["Si", 0.7349, 0.0952, 0.1921], ["Si", 0.1166, 0.7191, 0.9703], ["O", 0.7837, 0.3903, 0.9447], ["O", 0.1977, 0.4711, 0.7401], ["Si", 0.6575, 0.7146, 0.8528], ["Si", 0.3193, 0.2522, 0.872], ["O", 0.266, 0.4439, 0.1536], ["Mg", 0.149, 0.7287, 0.6389], ["Mg", 0.7337, 0.3563, 0.1053], ["Si", 0.4011, 0.8138, 0.3351], ["O", 0.3819, 0.4916, 0.4818], ["O", 0.9013, 0.0907, 0.4693], ["O", 0.9495, 0.8342, 0.1645], ["O", 0.8563, 0.0352, 0.213], ["Mg", 0.4205, 0.3358, 0.5014], ["O", 0.4056, 0.3208, 0.7965], ["O", 0.3628, 0.0151, 0.5785], ["Si", 0.3428, 0.4267, 0.0427], ["Mg", 0.933, 0.4375, 0.994], ["O", 0.2627, 0.3104, 0.5423], ["O", 0.6426, 0.6273, 0.9463], ["O", 0.3922, 0.9344, 0.7784], ["Mg", 0.8671, 0.8714, 0.7344], ["Si", 0.194, 0.4038, 0.2584], ["O", 0.9265, 0.8982, 0.3737], ["Si", 0.9476, 0.353, 0.2505], ["Si", 0.307, 0.9356, 0.6737], ["O", 0.468, 0.4528, 0.0659], ["Si", 0.3898, 0.9976, 0.8962], ["O", 0.9879, 0.6788, 0.9979], ["O", 0.0549, 0.4183, 0.9013], ["O", 0.9338, 0.6137, 0.1922], ["O", 0.2984, 0.5079, 0.9407], ["O", 0.9823, 0.0168, 0.7596], ["O", 0.0537, 0.9604, 0.546], ["O", 0.0273, 0.3418, 0.6925], ["O", 0.8426, 0.2429, 0.7757], ["O", 0.7577, 0.7891, 0.8204], ["Si", 0.4829, 0.6161, 0.7146], ["Si", 0.4666, 0.5935, 0.4626], ["O", 0.2419, 0.1133, 0.4285], ["O", 0.2548, 0.3077, 0.3327], ["O", 0.8129, 0.4275, 0.7194], ["O", 0.5147, 0.9992, 0.9455], ["O", 0.1663, 0.7253, 0.3035], ["Si", 0.2195, 0.7762, 0.1889], ["O", 0.3167, 0.301, 0.9967], ["Si", 0.5231, 0.361, 0.7378], ["Mg", 0.1012, 0.098, 0.8409], ["O", 0.6567, 0.0553, 0.2991], ["Si", 0.1259, 0.6292, 0.39], ["O", 0.6712, 0.48, 0.1909], ["Si", 0.0641, 0.9451, 0.6808], ["O", 0.1635, 0.6558, 0.8585], ["O", 0.9912, 0.6453, 0.3997], ["O", 0.8783, 0.2902, 0.5464], ["O", 0.2746, 0.8177, 0.6291], ["Si", 0.9155, 0.7168, 0.1073], ["O", 0.8418, 0.9061, 0.5824], ["O", 0.8912, 0.3787, 0.1339], ["Si", 0.1786, 0.9475, 0.0235], ["O", 0.4509, 0.0778, 0.3823], ["O", 0.7494, 0.8477, 0.2476], ["O", 0.1672, 0.6216, 0.5191], ["O", 0.1146, 0.8504, 0.9489], ["Si", 0.3415, 0.0254, 0.4462], ["O", 0.5263, 0.325, 0.612], ["O", 0.5691, 0.5492, 0.3847], ["Mg", 0.5798, 0.5583, 0.0721], ["O", 0.723, 0.2224, 0.1752], ["O", 0.1887, 0.2593, 0.8181], ["Si", 0.9243, 0.9598, 0.4959], ["O", 0.7738, 0.6126, 0.3454], ["O", 0.5492, 0.7178, 0.7741], ["O", 0.6289, 0.3159, 0.81], ["Si", 0.5317, 0.01, 0.2961], ["O", 0.0791, 0.3484, 0.2197], ["O", 0.3494, 0.6184, 0.7472], ["Si", 0.8929, 0.3235, 0.6751], ["O", 0.3456, 0.1224, 0.871]]}, "structure_after_r2scan": {"lattice_angstrom": [[12.222, 0.16, 0.423], [0.16, 12.453, -0.12], [0.423, -0.12, 11.379]], "sites_fractional": [["Si", 0.7637, 0.3513, 0.818], ["Mg", 0.2224, 0.4796, 0.5422], ["O", 0.6062, 0.8459, 0.0666], ["Si", 0.9608, 0.2135, 0.4448], ["O", 0.0874, 0.2162, 0.4765], ["O", 0.5253, 0.6213, 0.5748], ["Si", 0.1203, 0.3868, 0.7948], ["Si", 0.8652, 0.8941, 0.2543], ["Si", 0.5705, 0.9743, 0.0608], ["O", 0.0975, 0.0527, 0.0361], ["Si", 0.891, 0.568, 0.2994], ["O", 0.3034, 0.9785, 0.0276], ["O", 0.3185, 0.906, 0.4017], ["O", 0.5389, 0.4915, 0.7578], ["O", 0.5202, 0.8601, 0.3264], ["O", 0.3469, 0.7759, 0.2184], ["O", 0.683, 0.0384, 0.0661], ["O", 0.0108, 0.822, 0.711], ["O", 0.6231, 0.6715, 0.1859], ["Si", 0.6562, 0.5686, 0.2645], ["O", 0.9068, 0.4417, 0.3148], ["O", 0.1676, 0.8893, 0.1795], ["O", 0.1537, 0.9956, 0.7441], ["Si", 0.213, 0.2374, 0.4356], ["O", 0.7957, 0.7375, 0.0539], ["Si", 0.2646, 0.5654, 0.8214], ["O", 0.194, 0.697, 0.0824], ["O", 0.4034, 0.7025, 0.4173], ["O", 0.9628, 0.2453, 0.3078], ["O", 0.1628, 0.4988, 0.3635], ["O", 0.4927, 0.0092, 0.1783], ["Si", 0.6893, 0.7757, 0.142], ["Si", 0.7361, 0.0778, 0.1896], ["Si", 0.1314, 0.7321, 0.967], ["O", 0.7636, 0.3977, 0.9525], ["O", 0.2045, 0.4801, 0.7335], ["Si", 0.6611, 0.7114, 0.8449], ["Si", 0.3248, 0.2637, 0.8732], ["O", 0.291, 0.4627, 0.1681], ["Mg", 0.1344, 0.7288, 0.6645], ["Mg", 0.7483, 0.3314, 0.122], ["Si", 0.3982, 0.8099, 0.3415], ["O", 0.3765, 0.5008, 0.4856], ["O", 0.8997, 0.103, 0.4576], ["O", 0.9509, 0.81, 0.1782], ["O", 0.8525, 0.0093, 0.1923], ["Mg", 0.4212, 0.3511, 0.5047], ["O", 0.4197, 0.319, 0.7907], ["O", 0.3294, 0.019, 0.6001], ["Si", 0.3549, 0.4399, 0.038], ["Mg", 0.9188, 0.455, 0.9973], ["O", 0.267, 0.3175, 0.5279], ["O", 0.6845, 0.6123, 0.9191], ["O", 0.3563, 0.9384, 0.8039], ["Mg", 0.8414, 0.8925, 0.7456], ["Si", 0.197, 0.4122, 0.2533], ["O", 0.9115, 0.9039, 0.3809], ["Si", 0.9669, 0.3494, 0.2279], ["Si", 0.2761, 0.9371, 0.6969], ["O", 0.4801, 0.4619, 0.0339], ["Si", 0.3789, 0.0148, 0.9146], ["O", 0.0035, 0.6984, 0.9804], ["O", 0.0481, 0.439, 0.9011], ["O", 0.9189, 0.5946, 0.1563], ["O", 0.2927, 0.5137, 0.9415], ["O", 0.9495, 0.0085, 0.7859], ["O", 0.0328, 0.9754, 0.5548], ["O", 0.0436, 0.3561, 0.6872], ["O", 0.861, 0.2575, 0.7802], ["O", 0.7341, 0.8077, 0.8199], ["Si", 0.4954, 0.6053, 0.7123], ["Si", 0.4631, 0.5938, 0.4573], ["O", 0.2704, 0.1206, 0.4141], ["O", 0.2326, 0.3006, 0.311], ["O", 0.8243, 0.4331, 0.7197], ["O", 0.5059, 0.9995, 0.9457], ["O", 0.1618, 0.7115, 0.3157], ["Si", 0.2168, 0.7694, 0.2004], ["O", 0.3243, 0.3167, 0.0036], ["Si", 0.5356, 0.3614, 0.7289], ["Mg", 0.0528, 0.0683, 0.8847], ["O", 0.6609, 0.0305, 0.3024], ["Si", 0.1077, 0.6208, 0.3985], ["O", 0.6822, 0.4708, 0.1718], ["Si", 0.0391, 0.9468, 0.6927], ["O", 0.1776, 0.6679, 0.8446], ["O", 0.9772, 0.6265, 0.3783], ["O", 0.8995, 0.2999, 0.5398], ["O", 0.2518, 0.8227, 0.6478], ["Si", 0.917, 0.7138, 0.0931], ["O", 0.819, 0.9427, 0.5945], ["O", 0.9053, 0.3441, 0.1101], ["Si", 0.1745, 0.952, 0.0543], ["O", 0.4678, 0.0526, 0.4143], ["O", 0.7465, 0.8346, 0.2493], ["O", 0.1343, 0.6222, 0.5353], ["O", 0.1441, 0.8591, 0.9536], ["Si", 0.3431, 0.0228, 0.4594], ["O", 0.5403, 0.3344, 0.5932], ["O", 0.5549, 0.5469, 0.3582], ["Mg", 0.6256, 0.5024, 0.0137], ["O", 0.7361, 0.2027, 0.196], ["O", 0.2027, 0.2858, 0.8226], ["Si", 0.9095, 0.9792, 0.5007], ["O", 0.7646, 0.6017, 0.3328], ["O", 0.5494, 0.7044, 0.7803], ["O", 0.6412, 0.3154, 0.7953], ["Si", 0.5381, 0.9893, 0.3082], ["O", 0.0884, 0.3906, 0.1863], ["O", 0.3635, 0.6118, 0.74], ["Si", 0.9138, 0.3357, 0.6738], ["O", 0.3474, 0.1365, 0.8792]]}, "run_times": ["r²SCAN and HSE06 on the channel's crystal in our DFT code (4 atoms): 11 s on 16 vCPUs (Intel Xeon).", "melt, quench and vibrations of the glass with PET-MAD, 6 runs (112 atoms): 4,597 to 8,632 s each on 4 vCPUs (AMD EPYC).", "r²SCAN relaxation of the glass in our DFT code, 6 runs (112 atoms): 106 to 1,488 s each on 16 vCPUs (AMD EPYC, Intel Xeon).", "levels of the glass in our DFT code, once with HSE06 and twice with dielectric-dependent PBE0, 6 runs (112 atoms): 199 to 477 s each on 16 vCPUs (AMD EPYC, Intel Xeon).", "melt and quench of the insulator on the channel with PET-MAD, 10 runs (303 atoms): 813 to 2,478 s each on 16 vCPUs (AMD EPYC, Intel Xeon).", "r²SCAN relaxation of the stack in our DFT code, 10 runs (393 atoms): 374 to 812 s each on 16 vCPUs (AMD EPYC, Intel Xeon)."]}